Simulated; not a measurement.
{"formula": "RbNaWS4", "space_group": "P2_1/m", "property": "band gap", "method": {"name": "HSE06, without phonons or spin–orbit coupling, but for the values that name the coupling", "program": "dft", "known_error": "In our tests on 150 semiconductors to which it gave 1 to 4 eV, HSE06 missed the measured gap by 0.3 eV on average, and was up to about 1 eV too narrow in ionic ones."}, "notes": ["HSE06's band edges were sought on its k-mesh, at points where the ground state's bands lie at or near their edges, and where its own levels pointed to a narrower gap. So a place that symmetry doesn't fix is usually taken from those bands, and is only rough.", "The change that spin–orbit coupling makes to the gap is from HSE06 made self-consistent with it.", "Coordinates of k are in the reciprocal axes of the conventional cell."], "values": {"band_gap_eV": 2.61, "gap_type": "indirect", "valence_top_at": "near k = (0.37, 0, −0.3)", "conduction_bottom_at": "Γ", "least_direct_gap_eV": 2.67, "least_direct_gap_at": "Γ", "band_gap_with_spin_orbit_eV": 2.61, "least_direct_gap_with_spin_orbit_eV": 2.68}, "structure": {"cell": {"a": 6.552, "b": 6.9, "c": 8.977, "beta": 108.45}, "sites": [["Rb", "2e", 0.2189, 0.25, 0.4275], ["Na", "2e", 0.2714, 0.25, 0.9551], ["W", "2e", 0.7042, 0.25, 0.8165], ["S", "2e", 0.9006, 0.25, 0.0629], ["S", "2e", 0.9033, 0.25, 0.6592], ["S", "4f", 0.5089, 0.4964, 0.23]], "relaxed_in": "r²SCAN+rVV10", "starting_structure": "a calculated one from the Alexandria database"}, "ground_state": {"method": "r²SCAN+rVV10", "program": "dft", "energy_above_hull_meV_per_atom": 3, "band_gap_eV": 2.02, "band_gap_with_spin_orbit_eV": 2.02, "magnetic_order": "none"}, "run_times": {"this_property": ["HSE06 single point with band energies, 2 runs (14 atoms): 10 s (12 k-points, bands at 1 k-point) and 22 s (24 k-points, bands at 5 k-points) on 16 vCPUs (Intel Xeon).", "HSE06+SOC single point with band energies (14 atoms, 12 k-points, bands at 1 k-point): 32 s on 16 vCPUs (AMD EPYC).", "Together these used 17 vCPU-minutes."]}}